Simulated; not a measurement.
{"formula": "Bi6SeO12", "space_group": "R-3", "property": "point defect", "of": {"defect": "Pb on Bi's site"}, "method": {"name": "DD-RSH-CAM supercell at one k-point, with the atoms held where r²SCAN left them after a search in PBEsol, and corrected for its size", "program": "VASP 6.6.1, with our DFT code for the band gap and the permittivities, and pydefect 0.10.1 for the correction", "known_error": "Four deep acceptors' levels were 0.4 to 1.2 eV deeper than measured."}, "notes": ["Charges from +1 to −1 were calculated, in a supercell of 76 atoms whose images lie 10.4 Å apart. There, at one mean-value k-point, away from Γ, VASP relaxed nine defect structures with PBEsol, and then, with r²SCAN, the best at each charge that the defect held. A relaxation stops, often at its first step in the second functional, once it is predicted to gain under 4 meV more in the first or 8 meV in the second, and that gain is counted. One that runs out of steps may have up to 50 meV left. The size correction (after Kumagai and Oba) uses a static permittivity of 25 to 46 by axis.", "VASP then ran DD-RSH-CAM on four of the defect's structures and on the perfect cell, with the atoms held. Those are the states that were stable in r²SCAN or might become so, and the hybrid hasn't tested any other charge. The valence-band top is the perfect cell's highest level, moved by r²SCAN's step from its k-point to the true top, and the gap of 3.6 eV is DD-RSH-CAM's by our DFT code. These values leave out spin–orbit coupling, which narrows the ground state's gap by 0.13 eV. DD-RSH-CAM's share of exact exchange falls from 100% at short range to 17% at long range, which is the inverse of the crystal's electronic permittivity, and is half way between at 0.4 Å.", "Spin–orbit coupling is left out, and could move a level in the 6p shell of Pb by half an eV or more, though hardly one in its 6s shell.", "Only the nearest neighbours are listed, so longer bonds may be left out.", "In our tests on nine oxides of Zn, Cd or main-group metals, DD-RSH-CAM's gap was always wider than the measured one, by 0.7 eV on average. So this gap may be too wide, and levels may lie nearer one edge or both than is given.", "The remaining notes are on the crystal's structure and ground state.", "With spin–orbit coupling a gap in r²SCAN is usually too narrow, so it needn't be nearer the real one than the gap without."], "values": {"host_band_gap_eV": 3.61, "stable_charges": [1, -1], "transition_levels": [{"charges": "+1/-1", "above_valence_band_eV": 1.4, "below_conduction_band_eV": 2.21}]}, "structure": {"cell": {"a": 10.412, "c": 9.186}, "sites": [["Bi", "18f", 0.0471, 0.2372, 0.6597], ["Se", "3a", 0, 0, 0], ["O", "18f", 0.0363, 0.161, 0.8894], ["O", "18f", 0.0399, 0.203, 0.3922]], "relaxed_in": "r²SCAN", "starting_structure": "a calculated one from the Alexandria database"}, "ground_state": {"method": "r²SCAN", "program": "our DFT code", "energy_above_hull_meV_per_atom": 103, "magnetic_order": "none"}, "notes_on_the_results": {"notes": ["As the Fermi level rises through the gap, the defect's charge goes from +1 to −1. (+1/−1) lies 1.40 eV above the valence-band top and 2.21 eV below the conduction-band bottom. It takes more than one electron at once (negative U), and there the charge 0 lies 0.29 eV higher.", "Counting from the valence-band top, the study from r²SCAN's energies, in HSE06's gap of 3.0 eV, has (+1/−1) at 1.10 eV. That puts (+1/−1) 1.93 eV below HSE06's conduction-band bottom.", "At a charge of −1, it has 5 O at 2.34 to 2.75 Å, where Bi had 5 O at 2.17 to 2.67 Å. At a charge of +1, it has 7 O at 2.18 to 2.58 Å, where Bi had 4 O at 2.17 to 2.48 Å.", "The remaining notes are on the crystal's structure and ground state.", "Without spin–orbit coupling, a wide gap in r²SCAN of an oxide of Bi is typically within about 10% of the measured edge of absorption."]}, "run_times": {"this_property": ["Our DFT code, r²SCAN DFPT permittivity and Born charges with their ground state (19 atoms, 4×4×4 k-mesh, further k-points of its own for the field's response): 16 s on 16 vCPUs (AMD EPYC).", "Our DFT code, RPA@r²SCAN dielectric matrix at one q-point with its ground state (19 atoms, 4 k-points, 1,199 empty bands, 150 eV screening cutoff): 27 s on 16 vCPUs (AMD EPYC).", "Our DFT code, DD-RSH-CAM single point (19 atoms, 54 k-points): 83 s on 16 vCPUs (AMD EPYC).", "Our DFT code, DD-RSH-CAM's screened stand-in single point with band energies (19 atoms, 54 k-points, bands at 2 k-points): 1.8 min on 16 vCPUs (AMD EPYC).", "Our DFT code, r²SCAN single point, 2 runs (19 atoms): 24 s (54 k-points) and 31 s (144 k-points) on 4 vCPUs.", "Our DFT code, HSE06 single point with band energies (19 atoms, 54 k-points, bands at 2 k-points): 99 s on 16 vCPUs (AMD EPYC).", "Our DFT code, r²SCAN single point with band energies (19 atoms, 80 k-points, bands at 4 k-points): 16 s on 4 vCPUs (Intel Xeon 6975P-C).", "Our DFT code, r²SCAN DFPT Γ-point phonons, permittivity and Born charges with their ground state (19 atoms, 4×4×4 k-mesh, further k-points of its own for the field's response): 3.6 min on 4 vCPUs (Intel Xeon 6975P-C).", "pydefect, finite-size charge corrections, 17 runs: 2 to 6 s each on 4 vCPUs, summing to 47 s.", "Its runs, timed or not, include those on the perfect crystal, and the semilocal search for the defect's structures."]}}